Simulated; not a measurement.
{"formula": "NaNiScF6", "space_group": "P-31c", "property": "relaxed structure and formation energy", "method": {"name": "r²SCAN+U (U = 2.4 eV on Ni)", "program": "dft", "known_error": "On oxides and halides with a U in our tests, it missed measured formation enthalpies by 0.03 eV per atom and volumes by 1% on average. Its competing phases and elements may have used any of our builds. Put on one zero, their energies agreed within 0.13 meV per atom in nine of ten, but about one magnetic run in fifty ended in another state."}, "notes": ["A learned potential took the relaxation's first steps, and DFT finished it. No distortion of lower symmetry was looked for, except any that an order of spins or orbitals brings, so the crystal may be unstable against one.", "The hull is built from a list of measured and predicted phases of these elements, in the same method. Most of those were relaxed by a learned potential and then loosely by DFT, which in a few left the potential's cell as it was.", "The energies of the metals with a U, and of O₂, F₂ and Cl₂, each have a shift that is fitted to measured formation enthalpies.", "In our tests on fluorides of Cr and Co, the method favoured the metal's higher valence by about 0.2 eV per metal atom, which bears on the energy above the hull.", "The formation energy is relative to bcc Na, Ni's fitted energy, hcp Sc (ferromagnetic in r²SCAN, unlike the real metal; the moments lower that metal by about 40 meV per Sc atom) and F₂'s fitted energy.", "Our list of phases has no other structure of this formula, so none was compared.", "In our tests on five chlorides and bromides, the gap in r²SCAN with a U was up to 1.5 eV too narrow. We have tested no fluoride, whose gap may be several eV too narrow.", "r²SCAN+U can choose the wrong magnetic order, or give one to a crystal that really has none."], "caution": "Some of these results are doubtful; see the notes after them.", "structure": {"cell": {"a": 5.323, "c": 9.6}, "sites": [["Na", "2b", 0, 0, 0], ["Ni", "2c", "1/3", "2/3", 0.25], ["Sc", "2d", "2/3", "1/3", 0.25], ["F", "12i", 0.0016, 0.3592, 0.1385]], "relaxed_in": "r²SCAN+U (U = 2.4 eV on Ni)", "before_relaxation": {"source": "a calculated one from the Alexandria database", "space_group": "P-31c", "cell": {"a": 5.391, "c": 9.782}, "sites": [["Na", "2b", 0, 0, 0], ["Ni", "2c", "1/3", "2/3", 0.25], ["Sc", "2d", "2/3", "1/3", 0.25], ["F", "12i", 0.0011, 0.3611, 0.1394]]}}, "values": {"formation_energy_eV_per_atom": -3.321, "energy_above_hull_meV_per_atom": 35, "band_gap_eV": 5.49, "gap_is_direct": true, "least_direct_gap_eV": 5.49, "density_g_per_cm3": 3.39, "volume_Å3_per_atom": 13.09, "magnetic_order": "ferromagnetic", "kind_of_order_is_decided_in_this_method": false, "net_moment_μB_per_formula_unit": 2.0, "dimensions_of_bonding": 3, "is_polar": false, "nearest_neighbours_Å": {"Ni–F": 2.01, "Sc–F": 2.02, "Na–F": 2.33}, "neighbours": {"Na": "6 F at 2.33 Å [NaF₆ octahedron]", "Ni": "6 F at 2.01 Å [NiF₆ octahedron, angles 81 to 94°]", "Sc": "6 F at 2.02 Å [ScF₆ octahedron, angles 81 to 95°]", "F": "1 Ni at 2.01 Å, 1 Sc at 2.02 Å (Ni–F–Sc 99°) and 1 Na at 2.33 Å"}, "shortest_distances_of_other_pairs_Å": {"Ni–Sc": 3.07, "Na–Ni": 3.9, "Na–Sc": 3.9}, "lowest_mixture_of_other_formulas": [{"formula": "NaScF4", "space_group": "P3_1", "share_of_atoms": 0.667, "formation_energy_eV_per_atom": -3.88}, {"formula": "NiF2", "space_group": "P4_2/mnm", "share_of_atoms": 0.333, "formation_energy_eV_per_atom": -2.309, "structure_is_from": "the Materials Project"}], "energy_above_that_mixture_meV_per_atom": 35}, "notes_on_the_results": {"notes": ["The lowest orders that were compared lie within 1 meV per magnetic atom of each other, so in this method the crystal would order only below about 10 K, if at all, unless other pairs of spins couple more strongly.", "Through its 6 F, Na shares corners with 6 Ni and 6 Sc. Through its 6 F, Ni shares edges with 3 Sc, and corners with 6 Na. Through its 6 F, Sc shares edges with 3 Ni, and corners with 6 Na.", "The magnetic order is undecided, since the lowest states are too close to rank with confidence.", "Occupations of the d shells' natural orbitals, out of 1 for each spin, with U = 2.4 eV on Ni: Ni, majority 1.00 × 5 and minority 1.00 × 3, 0.10 × 2.", "The band gap is direct, at a point near k = (0.58, −0.25, 0.4). Both edges of the gap belong to the minority spin. The conduction bands are as low at a point near k = (0.67, −0.33, 0.36), to within 0.01 eV. Here k is in the reciprocal axes of the conventional cell."]}, "run_times": {"relaxation_and_ground_state": ["The learned potential PET-OMat, first guess at the structure, which DFT may not use (18 atoms): 9 s on 4 vCPUs (AMD EPYC).", "r²SCAN+U single point, 4 runs (spin-polarised): from 14 s (18 atoms, 32 k-points, light settings) to 32 s (36 atoms, 16 k-points, light settings) on 4 vCPUs (Intel Xeon), summing to 81 s.", "r²SCAN+U single point, 5 runs (spin-polarised): from 15 s (36 atoms, 16 k-points, light settings) to 20 s (18 atoms, 196 k-points) on 16 vCPUs (Intel Xeon), summing to 86 s.", "r²SCAN+U relaxation (18 atoms, 48 k-points, spin-polarised, 6 steps): 10 s on 16 vCPUs (Intel Xeon).", "r²SCAN+U single point (18 atoms, 32 k-points, light settings): 17 s on 4 vCPUs (Intel Xeon).", "r²SCAN+U single point with band energies, 2 runs (18 atoms, 196 k-points, spin-polarised): 11 s (bands at 25 k-points) and 26 s (bands at 53 k-points) on 16 vCPUs (Intel Xeon).", "Together these used 43 vCPU-minutes."]}}